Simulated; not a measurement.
{"formula": "Nb2O2(Se2O5)(SeO3)2", "space_group": "Pc", "property": "point defect", "of": {"defect": "F on O's site", "site": ["O", "2a", 0.5879, 0.0995, 0.3288]}, "method": {"name": "r²SCAN supercell at one k-point, searched from several starting structures in PBEsol, relaxed in VASP, given its energies by single points in our DFT code, corrected for its size, and set against HSE06's band edges", "program": "VASP 6.6.1 for the supercells' structures, with our DFT code for their energies, our DFT code for the band edges and the permittivity, and pydefect 0.10.1 for the correction", "known_error": "Twenty donors' levels were 0.15 eV from measured ones on average, but the seven deeper than 0.1 eV were 0.4 off and the worst 1.4; formation energies were 0.5 eV off for Schottky and Frenkel pairs, nearly all in halides, and a like calculation of neutral oxygen vacancies was 0.8 eV off. All those tests but the oxygen vacancies' had VASP's energies for the supercells, and not our DFT code's. The cells weren't relaxed again in our DFT code, which would usually change the energies only slightly. A capture's relaxation and emission peak are more sensitive to that."}, "notes": ["Charges from +1 to −1 were calculated, in a supercell of 76 atoms whose images lie 10.1 Å apart. There, at one mean-value k-point, away from Γ, VASP relaxed 13 defect structures with PBEsol, and then, with r²SCAN, the best at each charge that the defect held. A relaxation stops, often at its first step in the second functional, once it is predicted to gain under 4 meV more in the first or 8 meV in the second, and that gain is counted. One that runs out of steps may have up to 50 meV left. The size correction (after Kumagai and Oba) uses a static permittivity of 12.0 to 19.3 by axis. Of three sites it is on the one that is lowest at a charge of +1, by 0.03 and 0.23 eV in PBEsol. Its other charges were started only there, and on another site its levels may differ. Of the 13 sites that O has, only three were calculated.", "Only the nearest neighbours are listed, so longer bonds may be left out. In such a compound of Nb, HSE06's gap may be too wide as well as too narrow, and the levels' depths err with it. The edges' error also passes into the formation energies of charged states, and of those with a shallow or localised carrier.", "The remaining notes are on the crystal's structure and ground state.", "The gap in r²SCAN is typically 20 to 30% too narrow, by our tests."], "structure": {"cell": {"a": 11.461, "b": 6.724, "c": 7.59, "beta": 108.95}, "sites": [["Nb", "2a", 0, 0.0043, 0], ["Nb", "2a", 0.3496, 0.4932, 0.8893], ["Se", "2a", 0.0126, 0.4442, 0.7393], ["Se", "2a", 0.336, 0.0567, 0.1524], ["Se", "2a", 0.6613, 0.4824, 0.4333], ["Se", "2a", 0.6739, 0.0709, 0.7794], ["O", "2a", 0.0034, 0.0781, 0.2282], ["O", "2a", 0.011, 0.2871, 0.5592], ["O", "2a", 0.168, 0.4784, 0.8323], ["O", "2a", 0.1828, 0.0144, 0.0538], ["O", "2a", 0.3327, 0.2156, 0.3279], ["O", "2a", 0.3552, 0.4212, 0.6647], ["O", "2a", 0.3595, 0.2133, 0.9899], ["O", "2a", 0.5305, 0.4727, 0.5034], ["O", "2a", 0.5879, 0.0995, 0.3288], ["O", "2a", 0.6775, 0.246, 0.964], ["O", "2a", 0.7669, 0.4157, 0.626], ["O", "2a", 0.8205, 0.0212, 0.3891], ["O", "2a", 0.9921, 0.287, 0.9028]], "relaxed_in": "r²SCAN", "starting_structure": "a calculated one from the Materials Project"}, "values": {"host_band_gap_eV": 3.71, "stable_charges": [1, -1], "transition_levels": [{"charges": "+1/-1", "above_valence_band_eV": 2.72, "below_conduction_band_eV": 1.0}], "formation_energy_with_fermi_level_at_valence_band_top_eV": {"+1": -1.43, "0": 1.57, "-1": 4.01}, "formation_energy_with_fermi_level_in_mid_gap_eV": 0.43, "growth_for_these_energies": {"favours_the_defect": "most", "chemical_potentials_from_elements_at_0_K_eV": {"F": -2.8, "O": -1.1}, "in_equilibrium_with": ["O₂ gas at 1000 K and 1 bar", "elemental Se", "solid NbO₂F from our own calculations"]}, "capture_of_a_carrier": {"charge_before": -1, "captures": "hole", "zero_phonon_line_eV": 2.44, "relaxation_energy_eV": 1.06, "mean_phonon_energy_meV": 62, "huang_rhys_factor": null, "classical_barrier_to_nonradiative_capture_eV": 0.44, "emission_peak_if_radiative_eV": 1.37, "emission_width_at_300_K_eV": 0.66}}, "ground_state": {"method": "r²SCAN", "program": "our DFT code", "energy_above_hull_meV_per_atom": 0, "magnetic_order": "none"}, "notes_on_the_results": {"notes": ["Aligned by the mean electrostatic potential, HSE06's valence-band top lies 0.57 eV below r²SCAN's, and its conduction-band bottom 0.34 eV above r²SCAN's, whose gap is 2.80 eV with the supercell's settings. Unless it is said below, a deep level stays put while those edges move, so its depth changes by that edge's shift.", "The formation energies and levels are from single points in our DFT code with r²SCAN, at the same k-point, on the structures that VASP relaxed: the perfect cell's and the defect's at charges of +1, 0 and −1, and also as the trapped electron distorts it. The elements' energies are our DFT code's too, as the chemical potentials are. The structures, the spins, the orbitals that decide which states count and the relaxation that follows a capture are VASP's. So are r²SCAN's own gap and band edges above, and the energy by which the perfect crystal traps a carrier, which therefore compares only roughly with the energies here.", "The level (+1/−1) takes more than one electron at once (negative U), and there the charge 0 lies 0.28 eV higher.", "At a charge of +1, it has 1 Se at 1.83 Å, where O had 1 Se at 1.63 Å. At a charge of −1, it has 1 Se at 1.91 Å, where O had 1 Se at 1.63 Å (of which 1 Se is now 2.90 Å away), and lies 0.7 Å off the site, and 2 O atoms have moved 1.0 Å off their sites.", "At a charge of −1 the defect can capture a hole from the valence-band top, which frees 2.44 eV. The atoms then move, by 6.4 amu^½ Å in mass-weighted distance, and give 1.06 eV to phonons, so the emission peaks at 1.37 eV. Of that relaxation, 0.28 eV is the correction for the cell's size, mostly for the ions' polarisation beyond it. The motion and its forces are only those within the cell. By the forces that set off that motion, the phonons' mean energy is 62 meV, and so the Huang–Rhys factor is 17. That makes the band 0.60 eV wide at half its height in the cold, and 0.66 eV at 300 K. The two states' parabolas cross 0.44 eV up, which is the classical barrier to capture without light. Any error in HSE06's gap passes into these energies. This capture is at the level (0/−1), 2.44 eV above the valence-band top and 1.28 eV below the conduction-band bottom. That isn't among the levels above, since the state at a charge of 0 misses being stable by 0.28 eV where it comes nearest. In that state, with one unpaired electron and 56% of the atoms' spin on one Se, it has 1 Se at 1.95 Å, where O had 1 Se at 1.63 Å (of which 1 Se is now 2.62 Å away), and lies 0.7 Å off the site. Stiff modes rule the phonons' mean energy, and far softer ones the atoms' motion, so that Huang–Rhys factor can't be trusted. The hole is taken from its band's edge, though by this method it first traps itself in this crystal, by 0.61 eV, which would lower the zero-phonon line by as much. In our tests in GaN, this method's emission peaks were 0.15 to 0.9 eV too low.", "F₂ and O₂ are taken as no richer than at 1000 K and 1 bar, and all else is at 0 K. With the Fermi level less than 1.43 eV above the valence-band top its energy is below zero, so it would form until it had pushed the Fermi level back. The supercell's shape and volume were held, and the strain around this F reaches its images, so the formation energies may be too high or too low."]}, "run_times": {"this_property": ["Our DFT code, r²SCAN single point (38 atoms, 18 k-points): 18 s on 4 vCPUs (AMD EPYC).", "Our DFT code, HSE06 single point with band energies (38 atoms, 18 k-points, bands at 1 k-point): 8.9 min on 16 vCPUs (Intel Xeon).", "Our DFT code, r²SCAN single point with band energies (38 atoms, 36 k-points, bands at 4 k-points): 10 s on 16 vCPUs (AMD EPYC).", "Our DFT code, r²SCAN DFPT Γ-point phonons, permittivity and Born charges with their ground state (38 atoms, 24 k-points, further k-points of its own for the field's response): 11 s on one H100 GPU.", "pydefect, finite-size charge corrections, 21 runs: 2 to 4 s each on 4 vCPUs (AMD EPYC), summing to 56 s.", "Our DFT code, r²SCAN single point, 5 runs (76 atoms, 1 k-point): from 24 s (charged cell) to 52 s (spin-polarised) on 4 vCPUs (Intel Xeon), summing to 3.1 min.", "Our DFT code, r²SCAN single point with band energies (38 atoms, 36 k-points, bands at 12 k-points): 2.5 min on 4 vCPUs (Intel Xeon).", "Its runs, timed or not, include those on the perfect crystal, and any on an element, but not those behind its hull of competing phases."]}}